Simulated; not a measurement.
{"formula": "Ni4Ge3Si", "space_group": "P2_1/m", "property": "dilute substitutional solute", "of": {"solute": "Rh"}, "method": {"name": "r²SCAN supercell, relaxed in a fixed cell and corrected for its strain", "program": "dft", "known_error": "In pure non-magnetic metals, plain r²SCAN missed 22 measured heats of solution by 0.13 eV on average and up to 0.5, 32 changes of volume by 0.6 Å³ and up to 3.8, with transition metals' the worst, and 18 bindings with a vacancy by 0.07 eV and up to 0.2, and all three heats at saturation were 0.3 to 0.7 eV too high; no compound was checked."}, "notes": ["One atom of Rh took the place of one of Ni or Ge or Si in a supercell of 96 atoms that repeats every 10.6 Å, and the atoms were relaxed in the fixed cell. Each of eight unlike sites was calculated.", "No site between the atoms was calculated. Each relaxation kept its starting symmetry, so a lower form with less would have been missed. Zero-point motion and the entropy of vibrations are left out.", "An element's sites are numbered in the order in which the structure lists them."], "values": {"replaces": "Ni", "site": ["Ni", "2e", 0.001, 0.25, 0.0984], "heat_of_solution_from_its_element_eV": -1.24, "chemical_potential_of_the_replaced_atom_for_that_heat_from_its_element_eV": -0.53, "heat_of_solution_at_saturation_eV": -0.08, "change_of_volume_Å3_per_solute_atom": 3.8}, "structure": {"cell": {"a": 5.28, "b": 3.406, "c": 11.514, "beta": 90.03}, "sites": [["Ni", "2e", 0.001, 0.25, 0.0984], ["Ni", "2e", 0.482, 0.25, 0.1567], ["Ni", "2e", 0.502, 0.25, 0.6577], ["Ni", "2e", 0.9933, 0.25, 0.5986], ["Ge", "2e", 0.3103, 0.25, 0.4579], ["Ge", "2e", 0.3122, 0.25, 0.9554], ["Ge", "2e", 0.8114, 0.25, 0.2903], ["Si", "2e", 0.8144, 0.25, 0.7921]], "relaxed_in": "r²SCAN", "starting_structure": "an ordered model of a disordered alloy, made by putting other elements into a structure from the Materials Project or the Crystallography Open Database and relaxing it with the learned potential PET-OMat"}, "ground_state": {"method": "r²SCAN", "program": "dft", "energy_above_hull_meV_per_atom": 21, "magnetic_order": "none"}, "notes_on_the_results": {"notes": ["Its heat of solution on Ni1 is −1.24 eV, counted from fcc Rh (space group Fm-3m), so dissolving it gives off heat. That is for the growth of the host that favours the solute most, with a chemical potential, counted from the element at 0 K, of −0.53 eV for Ni, in equilibrium with elemental Ge and solid Ni₂Si from the Materials Project. It would be −1.17 eV on Ni2, −1.17 eV on Ni3, −1.14 eV on Ni4, 1.40 eV on Ge2, 1.42 eV on Si, 1.51 eV on Ge3 and 1.64 eV on Ge1, in the growth that favours each. At saturation the heat on Ni1 is −0.08 eV, with chemical potentials, counted from the elements at 0 K, of −1.16 eV for Rh and −0.53 eV for Ni, in equilibrium with solid NiGe from the Materials Project and solid RhSi from the Materials Project. With little or no cost even then, it may dissolve far beyond the dilute limit, or form a compound that isn't listed. The host lies 21 meV per atom above its competing phases, which set the chemical potentials. Its own atoms' are on average that much higher, and one element's may be several times that, which would shift the heats.", "Relaxing moves the nearest atoms: 4 Ge by 0.06 Å outwards on average; 2 Si by 0.04 Å outwards on average; 1 Ni by 0.05 Å outwards. By the cell's stress and the host's bulk modulus, each atom of Rh would swell the crystal by 3.8 Å³, or 30% of a mean atom's volume. The Rh has next to no moment."]}, "run_times": {"this_property": ["Choice of a supercell: 3 s on 16 vCPUs (AMD EPYC).", "r²SCAN single point, 19 runs: from 22 s (16 atoms, 720 k-points) to 14 min (96 atoms, 120 k-points) on 16 vCPUs (AMD EPYC), summing to 2.1 h.", "r²SCAN relaxation in a fixed cell, 16 runs (96 atoms, 3×3×3 k-mesh): from 2.9 min (4 steps) to 7.7 min (7 steps) on 16 vCPUs (AMD EPYC), summing to 73 min.", "Together these used 53 vCPU-hours.", "Its runs, timed or not, include those on the perfect crystal, but not any shared ones behind its elements' energies and its competing phases."]}}